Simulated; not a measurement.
{"formula": "Sr4Pd3Sn", "space_group": "Pmm2", "property": "plasma frequency and Fermi velocity", "method": {"name": "r²SCAN", "program": "The DFT code and BoltzTraP2 26.3.1", "known_error": "In our tests on 28 metals, its plasma frequencies missed the measured ones by 13% in the median and were mostly too high, most of all in the magnets Fe and FeSn, at 1.7 and 2.6 times the measured."}, "notes": ["BoltzTraP2 interpolated the bands from 392 irreducible k-points. The sums over the Fermi surface are at 300 K, without spin–orbit coupling. The plasma frequency is Drude's, unscreened. All electrons are taken to have one mean free path λ, which isn't calculated. Correlations that make electrons heavier are left out."], "values": {"plasma_frequency_eV": 2.75, "rms_fermi_velocity_1e5_m_per_s": 4.11, "resistivity_times_mean_free_path_1e-16_ohm_m2": 29.4, "lowest_plasma_frequency_eV": 1.54, "highest_plasma_frequency_eV": 3.18, "resistivity_times_mean_free_path_along_best_axis_1e-16_ohm_m2": 22.0, "resistivity_times_mean_free_path_along_worst_axis_1e-16_ohm_m2": 70.3}, "structure": {"cell": {"a": 4.407, "b": 4.727, "c": 11.391}, "sites": [["Sr", "1a", 0, 0, 0], ["Sr", "1b", 0, 0.5, 0.3034], ["Sr", "1c", 0.5, 0, 0.5145], ["Sr", "1d", 0.5, 0.5, 0.7758], ["Pd", "1a", 0, 0, 0.7125], ["Pd", "1b", 0, 0.5, 0.5782], ["Pd", "1c", 0.5, 0, 0.2042], ["Sn", "1d", 0.5, 0.5, 0.09]], "relaxed_in": "r²SCAN", "starting_structure": "a calculated one from the Alexandria database"}, "ground_state": {"method": "r²SCAN", "program": "dft", "energy_above_hull_meV_per_atom": 78, "magnetic_order": "none"}, "notes_on_the_results": {"notes": ["The plasma frequency is 3.18 eV along a, 3.18 along b and 1.54 along c, with a root mean square of 2.75. On their own k-mesh, these sums have 0.51 states per eV and atom at the Fermi level.", "The resistivity times λ is 22.0 × 10⁻¹⁶ Ω m² along a, 23.6 along b and 70.3 along c, with a harmonic mean of 29.4."]}, "run_times": {"this_property": ["r²SCAN single point with band energies (8 atoms, 196 k-points, bands at 64 k-points): 35 s on 4 vCPUs (AMD EPYC).", "r²SCAN single point with band energies, 4 runs (8 atoms, 196 k-points): from 20 s (bands at 168 k-points) to 27 s (bands at 320 k-points) on 16 vCPUs (AMD EPYC), summing to 91 s.", "BoltzTraP2, band interpolation and Boltzmann transport, 3 runs (8 atoms): from 4 s (5 bands, 64 irreducible k-points) to 5 s (4 bands, 392 irreducible k-points) on 4 vCPUs (AMD EPYC), summing to 13 s.", "Together these used 27 vCPU-minutes."]}}